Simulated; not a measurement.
{"material": "amorphous SiO₂/largely crystalline HfO₂ with an oxide layer of 75% Ce and 25% Al", "family": "dipole layers between amorphous silica and largely crystalline hafnia", "design": {"dopant": "Al", "codopant": "Ce", "share": 75}, "added_cations_1e14_per_cm2": {"Al": 1.81, "Ce": 5.44}, "method": "Learned potentials made this structure. NEP89 quenched the two films, and PET-MAD relaxed them, and then, with every mass set to 25 u, melted the middle of the stack at 5000 K, held it at 3200 K for 4.5 ps, cooled it to 1400 K in 9 ps and then to 100 K, and relaxed it. r²SCAN at 500 eV (PAW, Γ point, dipole correction) then relaxed it for up to 12 steps, towards 0.12 eV/Å. Atoms tagged 0 stayed where the potentials put them, and those tagged 2 moved as one body. The undoped stacks' and crystalline oxides' values were calculated beforehand in the DFT code, with the same PAW files. A threshold shift is the vacuum step of a blank, which is the same stack with a layer of HfO₂, less this stack's.", "check_against_measurements": "This method missed its check: for six elements, differences between mean shifts were 0.32 V off, where 0.25 was allowed and predicting no change gives 0.44. That supports a large change's direction, and not its size. The other quantities are unchecked. Measured with Al alone, in other stacks: +40 mV for each 10¹⁴/cm² (Suarez-Segovia et al., IEEE Electron Device Letters), and +0.12 V for 0.56 nm of its oxide (Zheng et al., IEEE Transactions on Electron Devices, 2022). No measured shift was compared for Ce.", "limits": "There is no silicon channel, gate metal or fixed charge, and the layer was put at the interface by hand. The potentials have no explicit long-range electrostatics. PET-MAD's energies favour large dipoles more than r²SCAN's do, so it probably exaggerates differences between layers. The slab's free faces can set its gap. The melt's height is fixed by an assumed volume for each oxide, which the added thickness mostly repeats.", "note": "This is one small glass. Its step scatters from glass to glass by 0.6 to 1.2 V, depending on the layer, so only the mean of many is a prediction. A state's shares are as the DFT code divides it among the atoms, and another division would give other shares.", "zero_of_the_shifts": "The blank only adds HfO₂ to HfO₂, which should shift nothing, yet its vacuum step lies 0.26 ± 0.05 V from that of the stack with no layer, for an unknown cause. So the zero of these shifts is unsure by about that much, and those from the blank were mostly more negative than the measured ones.", "threshold_shift_of_all_cells_V": {"mean": -0.369, "standard_error": 0.062, "cells": 121, "mean_from_the_stack_with_no_layer": -0.102}, "r2SCAN": {"vacuum_step_hafnia_less_silica_eV": -1.123, "slab_gap_eV": 1.537, "highest_filled_state_shares": {"O": 0.93, "Si": 0.0, "Hf": 0.03, "Ce": 0.03, "Al": 0.0}, "lowest_empty_state_shares": {"O": 0.03, "Si": 0.0, "Hf": 0.0, "Ce": 0.97, "Al": 0.0}, "threshold_shift_V": 0.155, "largest_force_left_eV_per_angstrom": 0.051, "dopants": {"Al": {"effective_coordination_number": 4.38, "oxygen_bond_angstrom": 1.803, "share_of_its_oxygens_on_Si": 0.44, "share_of_its_oxygens_on_Hf": 0.44}, "Ce": {"effective_coordination_number": 4.57, "oxygen_bond_angstrom": 2.207, "share_of_its_oxygens_on_Si": 0.46, "share_of_its_oxygens_on_Hf": 0.5}}, "Si_O_Si_bridges": 37, "oxygens_on_one_Si": 23, "O_O_bonds": 0}, "structure_from_the_learned_potentials": {"cell_angstrom": [10.5, 10.5, 29.0], "elements": "O O O Si O O Si O O Si Si Si O O Si Si O Si O Si O Si Si Si O O Si O Si O O O Si Si O O Si O O Si O O Si O O O O O O O O O O Si O Si Si O O Si O O O O O O O O Si O O O O Hf Hf O O O O O O O O Hf Hf O O Hf O O O Hf O O O O Hf Hf O O O O Hf O Hf O O O Hf O Hf Hf O O O O O Hf Hf Hf O O O Hf Hf O O Hf O Hf O O O Hf O Hf O O O O Hf O Hf O O O Ce O O O Ce O Al O O O O Ce Ce Al Ce O O Ce O O O", "tags": "01101111001111000100001000001101110101111011110100001100111001111000101021211221222121121211111111222211122221221211122112212211122222112112221111111111111111111111111", "positions_angstrom": [[9.99, 1.163, 5.29], [6.772, 3.498, 14.819], [5.138, 4.971, 11.955], [6.334, 0.602, 7.08], [9.762, 8.147, 9.311], [8.814, 6.922, 11.352], [8.742, 9.921, 13.639], [3.239, 1.519, 9.12], [8.33, 4.993, 7.782], [7.31, 4.896, 9.046], [2.555, 3.048, 9.327], [3.668, 7.648, 9.197], [7.374, 8.927, 10.371], [1.134, 2.704, 9.988], [10.016, 8.405, 7.67], [2.273, 7.023, 6.9], [2.165, 5.665, 6.002], [8.236, 7.593, 10.024], [5.89, 4.426, 8.366], [10.462, 2.546, 6.079], [2.137, 4.033, 8.071], [7.879, 7.685, 5.856], [0.852, 2.271, 19.328], [8.198, 4.75, 6.166], [9.816, 9.944, 7.17], [5.176, 10.099, 6.528], [4.969, 8.501, 6.75], [7.59, 0.715, 6.061], [5.952, 8.772, 18.338], [7.226, 6.549, 9.317], [8.616, 7.689, 7.294], [2.626, 0.37, 11.463], [1.185, 4.869, 12.728], [0.053, 1.731, 9.264], [2.608, 6.528, 8.425], [7.866, 4.321, 10.419], [9.007, 10.452, 5.845], [7.142, 9.816, 13.738], [8.543, 1.087, 17.961], [6.566, 10.273, 9.997], [4.966, 10.302, 10.177], [3.49, 7.952, 6.305], [3.801, 5.296, 11.142], [1.666, 8.366, 12.583], [9.214, 1.951, 10.165], [9.25, 0.183, 12.209], [8.546, 9.016, 5.093], [5.203, 7.406, 14.121], [6.987, 0.029, 8.445], [0.841, 7.789, 6.949], [8.214, 6.169, 5.323], [1.482, 3.083, 5.718], [8.274, 2.457, 12.76], [8.453, 1.478, 11.505], [6.249, 7.796, 6.012], [5.566, 3.624, 6.967], [8.211, 3.452, 14.058], [4.136, 6.733, 10.412], [3.519, 3.949, 10.246], [2.477, 4.132, 6.486], [10.492, 2.224, 7.662], [9.388, 3.086, 15.124], [7.024, 0.953, 10.995], [2.84, 9.071, 9.569], [8.174, 4.929, 13.319], [5.664, 2.043, 7.28], [4.088, 3.887, 6.339], [4.992, 8.235, 8.339], [3.394, 0.145, 10.056], [6.736, 4.058, 5.919], [10.466, 4.695, 11.72], [9.41, 3.754, 5.736], [3.634, 0.422, 21.893], [6.622, 1.993, 18.416], [2.222, 5.678, 22.378], [2.565, 9.23, 20.276], [0.262, 3.387, 18.282], [8.843, 2.18, 23.858], [8.845, 9.176, 23.859], [10.089, 8.987, 19.292], [1.107, 0.429, 22.093], [6.358, 3.93, 22.093], [0.785, 9.18, 23.905], [6.411, 5.484, 18.148], [10.138, 0.428, 23.485], [7.159, 7.559, 18.518], [9.686, 8.633, 13.593], [2.223, 9.178, 22.378], [2.556, 5.554, 20.313], [8.844, 5.68, 23.86], [10.46, 6.882, 16.543], [8.765, 7.476, 19.804], [3.166, 10.457, 18.076], [6.148, 8.998, 16.642], [4.891, 2.072, 19.702], [3.198, 1.916, 16.146], [3.636, 7.251, 19.787], [4.884, 2.912, 15.813], [8.886, 7.423, 21.901], [3.593, 9.176, 23.851], [8.886, 0.424, 21.902], [0.784, 2.18, 23.906], [9.099, 0.411, 19.785], [2.283, 2.392, 20.071], [1.417, 9.304, 18.496], [6.359, 0.431, 22.093], [3.633, 3.926, 21.895], [1.105, 3.928, 22.09], [4.886, 7.428, 23.48], [10.14, 2.282, 20.401], [7.474, 9.18, 22.386], [2.221, 2.18, 22.378], [7.652, 2.027, 20.223], [6.032, 2.179, 23.906], [7.882, 9.299, 20.331], [9.102, 0.288, 14.984], [7.709, 5.642, 20.253], [4.886, 0.428, 23.478], [10.138, 3.928, 23.484], [9.103, 4.102, 19.754], [2.823, 4.364, 17.93], [1.108, 7.428, 22.092], [6.359, 7.43, 22.095], [3.798, 3.912, 19.584], [4.886, 3.928, 23.479], [6.033, 5.678, 23.907], [0.79, 5.809, 13.994], [5.869, 10.402, 15.157], [5.004, 5.59, 19.569], [7.473, 2.18, 22.385], [3.591, 2.177, 23.849], [3.593, 5.68, 23.85], [0.786, 5.678, 23.905], [10.138, 7.428, 23.484], [2.057, 7.424, 18.517], [4.472, 7.616, 15.936], [3.635, 7.424, 21.894], [4.9, 1.431, 14.18], [5.353, 3.62, 17.773], [8.883, 3.927, 21.902], [7.474, 5.679, 22.387], [6.033, 9.181, 23.906], [4.222, 0.131, 19.795], [2.621, 6.928, 15.882], [3.937, 9.632, 15.424], [5.82, 5.982, 16.327], [1.209, 5.601, 17.514], [5.137, 8.784, 19.964], [4.214, 4.263, 14.568], [0.487, 0.191, 9.56], [0.886, 7.761, 14.75], [0.586, 0.789, 18.705], [2.714, 0.201, 16.213], [7.781, 3.937, 18.258], [4.642, 7.703, 17.997], [1.652, 3.375, 13.209], [1.568, 0.716, 14.648], [2.849, 1.742, 13.446], [10.146, 1.448, 16.258], [8.83, 5.187, 11.661], [5.845, 5.458, 13.878], [6.219, 1.395, 16.456], [2.475, 5.569, 12.009], [0.669, 9.288, 11.248], [10.032, 5.855, 19.293], [1.196, 9.714, 16.551], [6.01, 10.465, 18.666]]}, "structure_after_r2SCAN": {"cell_angstrom": [10.5, 10.5, 29.0], "elements": "O O O Si O O Si O O Si Si Si O O Si Si O Si O Si O Si Si Si O O Si O Si O O O Si Si O O Si O O Si O O Si O O O O O O O O O O Si O Si Si O O Si O O O O O O O O Si O O O O Hf Hf O O O O O O O O Hf Hf O O Hf O O O Hf O O O O Hf Hf O O O O Hf O Hf O O O Hf O Hf Hf O O O O O Hf Hf Hf O O O Hf Hf O O Hf O Hf O O O Hf O Hf O O O O Hf O Hf O O O Ce O O O Ce O Al O O O O Ce Ce Al Ce O O Ce O O O", "tags": "01101111001111000100001000001101110101111011110100001100111001111000101021211221222121121211111111222211122221221211122112212211122222112112221111111111111111111111111", "positions_angstrom": [[9.99, 1.163, 5.29], [7.079, 3.293, 14.605], [5.372, 4.89, 11.616], [6.334, 0.602, 7.08], [9.77, 8.147, 9.305], [8.851, 6.894, 11.312], [8.898, 9.754, 13.4], [3.239, 1.509, 9.104], [8.33, 4.993, 7.782], [7.31, 4.896, 9.046], [2.531, 3.026, 9.31], [3.672, 7.644, 9.184], [7.378, 8.908, 10.353], [1.116, 2.662, 9.968], [10.016, 8.405, 7.67], [2.273, 7.023, 6.9], [2.165, 5.665, 6.002], [8.242, 7.58, 10.008], [5.89, 4.426, 8.366], [10.462, 2.546, 6.079], [2.137, 4.033, 8.071], [7.879, 7.685, 5.856], [1.175, 1.856, 18.946], [8.198, 4.75, 6.166], [9.816, 9.944, 7.17], [5.176, 10.099, 6.528], [4.969, 8.501, 6.75], [7.59, 0.715, 6.061], [6.281, 8.4, 18.01], [7.204, 6.54, 9.329], [8.616, 7.689, 7.294], [2.68, 0.35, 11.461], [1.368, 4.721, 12.682], [0.096, 1.659, 9.201], [2.608, 6.528, 8.425], [8.007, 4.308, 10.358], [9.007, 10.452, 5.845], [7.327, 9.449, 13.436], [8.841, 0.693, 17.664], [6.572, 10.255, 9.991], [4.976, 10.295, 10.169], [3.49, 7.952, 6.305], [3.907, 5.254, 11.081], [1.878, 8.199, 12.41], [9.189, 1.826, 9.973], [9.337, 0.058, 11.981], [8.546, 9.016, 5.093], [5.449, 7.103, 13.815], [6.987, 0.029, 8.445], [0.841, 7.789, 6.949], [8.214, 6.169, 5.323], [1.482, 3.083, 5.718], [8.594, 2.395, 12.587], [8.536, 1.382, 11.364], [6.249, 7.796, 6.012], [5.566, 3.624, 6.967], [8.536, 3.352, 13.896], [4.103, 6.737, 10.413], [3.48, 3.932, 10.228], [2.477, 4.132, 6.486], [10.492, 2.224, 7.662], [9.701, 3.022, 14.957], [7.041, 0.929, 11.001], [2.854, 9.071, 9.541], [8.449, 4.836, 13.191], [5.664, 2.043, 7.28], [4.088, 3.887, 6.339], [4.992, 8.235, 8.339], [3.408, 0.139, 10.033], [6.736, 4.058, 5.919], [10.743, 4.848, 11.554], [9.41, 3.754, 5.736], [3.971, 0.02, 21.529], [6.922, 1.615, 18.137], [2.558, 5.277, 22.014], [2.881, 8.821, 19.903], [0.578, 2.962, 17.89], [9.179, 1.778, 23.494], [9.181, 8.774, 23.495], [10.438, 8.6, 18.991], [1.443, 0.028, 21.729], [6.694, 3.529, 21.729], [1.121, 8.778, 23.541], [6.704, 5.132, 17.814], [10.475, 0.027, 23.121], [7.5, 7.182, 18.129], [9.987, 8.586, 13.348], [2.559, 8.777, 22.014], [2.89, 5.149, 19.961], [9.18, 5.279, 23.496], [10.778, 6.782, 16.393], [9.105, 7.07, 19.434], [3.452, 10.073, 17.75], [6.413, 8.674, 16.312], [5.199, 1.673, 19.383], [3.724, 1.554, 15.901], [3.971, 6.84, 19.442], [5.298, 2.682, 15.575], [9.222, 7.022, 21.536], [3.929, 8.775, 23.487], [9.223, 0.022, 21.538], [1.121, 1.778, 23.542], [9.449, -0.008, 19.441], [2.602, 2.002, 19.684], [1.732, 8.835, 18.123], [6.695, 0.03, 21.728], [3.97, 3.524, 21.531], [1.442, 3.527, 21.726], [5.223, 7.027, 23.116], [10.486, 1.872, 20.037], [7.811, 8.778, 22.022], [2.557, 1.778, 22.013], [7.999, 1.676, 19.884], [6.369, 1.777, 23.542], [8.208, 8.893, 19.958], [9.135, 0.189, 14.705], [8.035, 5.255, 19.876], [5.222, 0.026, 23.114], [10.475, 3.526, 23.12], [9.414, 3.694, 19.39], [3.122, 4.014, 17.554], [1.444, 7.026, 21.728], [6.696, 7.029, 21.73], [4.102, 3.533, 19.214], [5.223, 3.527, 23.115], [6.369, 5.277, 23.543], [0.921, 5.464, 14.056], [6.113, 10.136, 14.857], [5.337, 5.21, 19.255], [7.809, 1.778, 22.02], [3.928, 1.775, 23.484], [3.93, 5.278, 23.486], [1.122, 5.276, 23.54], [10.475, 7.026, 23.12], [2.414, 6.984, 18.164], [4.732, 7.336, 15.629], [3.972, 7.023, 21.529], [5.23, 1.163, 13.848], [5.654, 3.281, 17.55], [9.22, 3.526, 21.538], [7.81, 5.278, 22.022], [6.369, 8.779, 23.542], [4.529, -0.26, 19.455], [2.918, 6.608, 15.547], [4.19, 9.353, 15.096], [5.969, 5.532, 15.971], [1.484, 5.245, 17.076], [5.47, 8.397, 19.614], [4.39, 3.693, 14.114], [0.6, 0.144, 9.493], [1.15, 7.555, 14.529], [0.916, 0.384, 18.294], [3.008, -0.081, 15.97], [8.093, 3.572, 17.883], [4.998, 7.281, 17.666], [1.7, 3.148, 12.972], [1.686, 0.796, 14.796], [3.174, 1.777, 13.391], [10.383, 1.248, 15.983], [9.055, 5.166, 11.525], [6.078, 5.182, 13.56], [6.552, 1.114, 16.153], [2.77, 5.433, 12.208], [0.786, 9.226, 11.19], [10.358, 5.434, 18.923], [1.606, 9.237, 16.166], [6.327, 10.097, 18.338]]}, "run_times": ["melt and quench of 2 cells with the learned potential PET-MAD, 64 runs (167 atoms): 2,063 to 5,557 s each on 4 vCPUs (AMD EPYC, Intel Xeon).", "r²SCAN relaxation, 128 runs (167 atoms): 404 to 10,695 s each on 16 vCPUs (AMD EPYC, Intel Xeon).", "HSE06 single point, 3 runs (167 atoms): 471 to 1,102 s each on 16 vCPUs (AMD EPYC, Intel Xeon)."]}